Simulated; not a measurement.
{"formula": "Sr2InTaO6", "space_group": "C2/m", "property": "point defect", "of": {"defect": "N on O's site", "site": ["O", "8j", 0.0415, 0.2585, 0.3029]}, "method": {"name": "HSE06 supercell at one k-point, with the atoms held where r²SCAN left them after a search in PBEsol, and corrected for its size", "program": "VASP 6.6.1, with our DFT code for the band gap and the permittivities, and pydefect 0.10.1 for the correction", "known_error": "Only two deep acceptors' levels were checked, which were 0.06 and 0.13 eV deeper than measured."}, "notes": ["In such a compound of Ta, HSE06's gap may be too wide as well as too narrow, and the levels' depths err with it.", "The remaining notes are on the crystal's structure and ground state.", "In a wide-gap oxide of Ti, V, Nb, Ta, Mo or W, the gap in r²SCAN is typically 0 to 15% below the measured edge of absorption, by our tests."], "caution": "Some of these results are doubtful; see the notes after them.", "structure": {"cell": {"a": 9.923, "b": 5.746, "c": 5.785, "beta": 125.39}, "sites": [["Sr", "4i", 0.2495, 0, 0.7412], ["In", "2a", 0, 0, 0], ["Ta", "2d", 0, 0.5, 0.5], ["O", "4i", 0.261, 0, 0.1848], ["O", "8j", 0.0415, 0.2585, 0.3029]], "relaxed_in": "r²SCAN", "starting_structure": "a calculated one from the Materials Project"}, "values": {"host_band_gap_eV": 5.72, "stable_charges": [3, 2, 0, -1], "further_charges_may_be_stable": true, "transition_levels": [{"charges": "+3/+2", "above_valence_band_eV": 1.11, "below_conduction_band_eV": 4.61}, {"charges": "+2/0", "above_valence_band_eV": 1.79, "below_conduction_band_eV": 3.93}, {"charges": "0/-1", "above_valence_band_eV": 1.96, "below_conduction_band_eV": 3.76}]}, "ground_state": {"method": "r²SCAN", "program": "our DFT code", "energy_above_hull_meV_per_atom": 0, "magnetic_order": "none"}, "notes_on_the_results": {"notes": ["Charges from +3 to −1 were calculated, in a supercell of 60 atoms whose images lie 9.9 Å apart. There, at one mean-value k-point, away from Γ, VASP relaxed 19 defect structures with PBEsol, and then, with r²SCAN, the best at each charge that the defect held. A relaxation stops, often at its first step in the second functional, once it is predicted to gain under 4 meV more in the first or 8 meV in the second, and that gain is counted. One that runs out of steps may have up to 50 meV left. The size correction (after Kumagai and Oba) uses a static permittivity of 18 to 32 by axis. Of two sites it is on the one that is lowest at a charge of −1, by 0.10 eV in PBEsol. Its other charges were started only there, and on another site its levels may differ.", "VASP then ran HSE06 on five of the defect's structures and on the perfect cell, with the atoms held. Those are the states that were stable in r²SCAN or might become so, and the hybrid hasn't tested any other charge. The valence-band top is the perfect cell's highest level, moved by r²SCAN's step from its k-point to the true top, and the gap of 5.7 eV is HSE06's by our DFT code. These values leave out spin–orbit coupling, which narrows the ground state's gap by 0.02 eV.", "As the Fermi level rises through the gap, the defect's charge goes from +3 to +2, then 0, then −1. (+3/+2) lies 1.11 eV above the valence-band top and 4.61 eV below the conduction-band bottom. (+2/0) lies 1.79 eV above the valence-band top and 3.93 eV below the conduction-band bottom. It takes more than one electron at once (negative U), and there the charge +1 lies 0.30 eV higher. (0/−1) lies 1.96 eV above the valence-band top and 3.76 eV below the conduction-band bottom.", "Counting from the valence-band top, the study from r²SCAN's energies, in the same gap, has (+3/+2) at 0.96 eV; (+2/0) at 1.69 eV; (0/−1) at 2.03 eV.", "At a charge of −1, it has 1 Ta at 1.90 Å, 1 In at 2.10 Å and 2 Sr at 2.68 Å, where O had 1 Ta at 1.98 Å, 1 In at 2.15 Å and 2 Sr at 2.62 Å. At a charge of 0, with one unpaired electron and 72% of the atoms' spin on one N, it has 1 Ta at 2.06 Å, 1 In at 2.15 Å and 2 Sr at 2.71 to 2.75 Å, where O had 1 Ta at 1.98 Å, 1 In at 2.15 Å and 2 Sr at 2.62 Å. At a charge of +2, with one unpaired electron and 66% of the atoms' spin on one N, it has 1 O at 1.41 Å, 1 Ta at 2.14 Å, 1 In at 2.27 Å and 1 Sr at 2.75 Å, where O had 1 Ta at 1.98 Å, 1 In at 2.15 Å and 2 Sr at 2.62 Å (of which 1 Sr is now 2.91 Å away), and lies 0.3 Å off the site, and one O atom has moved 1.2 Å towards the defect's site. At a charge of +3, it has 2 O at 1.44 to 1.53 Å, 1 Ta at 2.02 Å and 1 Sr at 2.47 Å, where O had 1 Ta at 1.98 Å, 1 In at 2.15 Å and 2 Sr at 2.62 Å (of which 1 Sr is now 2.85 Å away and 1 In is now 3.43 Å away), and lies 1.4 Å off the site.", "At a charge of +2, HSE06 leaves a force of 0.9 eV/Å, net of any in the perfect cell, on an atom, so that state might gain up to some tenths of an eV by relaxing.", "At a charge of +3 at least one starting structure didn't settle, or rearranged the whole cell, and is left out.", "No charge more positive than +3 was calculated, though it may reach one, so a level may be missing. Only the nearest neighbours are listed, so longer bonds may be left out.", "Another form of this crystal is 4 meV per atom lower, so this one may be unstable to a distortion that this supercell can't hold."]}, "run_times": {"this_property": ["Our DFT code, r²SCAN single point (10 atoms, 4×4×4 k-mesh): 10 s on 4 vCPUs (AMD EPYC).", "Our DFT code, HSE06 single point with band energies (10 atoms, 48 k-points, bands at 4 k-points): 37 s on 16 vCPUs (AMD EPYC).", "Our DFT code, r²SCAN single point with band energies (10 atoms, 5×5×5 k-mesh, bands at 4 k-points): 11 s on 4 vCPUs (AMD EPYC).", "Our DFT code, r²SCAN DFPT Γ-point phonons, permittivity and Born charges with their ground state (10 atoms, 4×4×4 k-mesh, further k-points of its own for the field's response): 16 s on 16 vCPUs (AMD EPYC).", "pydefect, finite-size charge corrections, 25 runs: 2 to 5 s each on 4 vCPUs, summing to 72 s.", "Its runs, timed or not, include those on the perfect crystal, and the semilocal search for the defect's structures."]}}